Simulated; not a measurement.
{"formula": "YbTiSbO6", "space_group": "P312", "property": "band gap", "method": {"name": "HSE06, without phonons or spin–orbit coupling", "program": "dft", "known_error": "We have no test on such magnets, and in our tests on 44 magnetic insulators of 3d metals HSE06 missed the measured gap by 0.7 eV on average."}, "notes": ["The least direct gap is taken within one spin.", "HSE06's band edges were sought on its k-mesh, at points where the ground state's bands lie at or near their edges, and where its own levels pointed to a narrower gap. So a place that symmetry doesn't fix is usually taken from those bands, and is only rough.", "Spin–orbit coupling, which is left out, splits a partly filled f shell, and may change this gap markedly.", "Coordinates of k are in the reciprocal axes of the conventional cell.", "The remaining notes are on the crystal's structure and ground state.", "r²SCAN binds trivalent Yb too weakly, by about 0.6 eV for each Yb atom beyond its usual error, and divalent YbCl₂ by 0.4, in our tests against measurement. It also puts Yb's filled 4f levels too high, which narrows the gap of a compound of divalent Yb or closes it.", "r²SCAN can choose the wrong magnetic order, or give one to a crystal that really has none."], "caution": "The crystal's structure or ground state is in some doubt; see the notes after the results.", "values": {"band_gap_eV": 4.54, "gap_type": "between opposite spins", "valence_top_at": "near k = (0.25, 0, 0)", "conduction_bottom_at": "A", "least_direct_gap_eV": 4.6, "least_direct_gap_at": "A", "band_gap_with_spin_orbit_eV": null}, "structure": {"cell": {"a": 5.163, "c": 4.756}, "sites": [["Yb", "1a", 0, 0, 0], ["Ti", "1d", "1/3", "2/3", 0.5], ["Sb", "1f", "2/3", "1/3", 0.5], ["O", "6l", 0.0021, 0.36, 0.2747]], "relaxed_in": "r²SCAN", "starting_structure": "a guess, made by putting other elements into another crystal's structure, and relaxing or resizing it with learned potentials"}, "ground_state": {"method": "r²SCAN", "program": "dft", "energy_above_hull_meV_per_atom": 33, "band_gap_eV": 0.96, "band_gap_with_spin_orbit_eV": 0.68, "magnetic_order": "ferromagnetic", "kind_of_order_is_decided_in_this_method": false}, "notes_on_the_results": {"notes": ["The valence top is in the majority spin, and the conduction bottom in the other.", "HSE06's result is from a start with a U on the d or f orbitals (but none in the result), which ends 193 meV per atom below the usual start, with no atom moved.", "HSE06 with spin–orbit coupling isn't set up here for magnets. The change that the coupling makes in r²SCAN would leave a gap of 4.26 eV, but what it does to this partly filled shell there needn't hold in HSE06.", "The remaining notes are on the crystal's structure and ground state.", "The magnetic order is undecided, since the lowest states are too close to rank with confidence.", "The gap depends on the order: in r²SCAN and on the same k-points, another state, with opposed spins and no net moment, has a gap that is 0.13 eV wider."]}, "run_times": {"this_property": ["HSE06 single point with band energies, 2 runs (9 atoms, 80 k-points, bands at 6 k-points, spin-polarised): 2.2 min each on 16 vCPUs (Intel Xeon).", "PBEsol+U single point (9 atoms, 3×3×3 k-mesh, spin-polarised): 20 s on 4 vCPUs (Intel Xeon).", "HSE06 single point (9 atoms, 80 k-points, spin-polarised): 35 s on 16 vCPUs (Intel Xeon).", "Together these used 81 vCPU-minutes."]}}